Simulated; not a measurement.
{"formula": "C11H12O4", "space_group": "P-1", "property": "relaxed structure and formation energy", "method": {"name": "r²SCAN+rVV10", "program": "dft", "known_error": "On molecular and organic crystals with hydrogen in our tests, none with a Hubbard U, it put 14 formation energies 0.1 eV per atom below their measured enthalpies, and made volumes 5% too small, on average. Its competing phases and elements may have used any of our builds. Put on one zero, their energies agreed within 0.13 meV per atom in nine of ten, but about one magnetic run in fifty ended in another state."}, "notes": ["The hull is built from a list of measured and predicted phases of these elements, in the same method. Most of those were relaxed by a learned potential and then loosely by DFT, which in a few left the potential's cell as it was.", "The formation energy leaves out zero-point energy, which matters with so much hydrogen.", "The cohesive energy is relative to free atoms, and not to free molecules.", "An organic compound can lie far above the hull and still keep, since its bonds change only over high barriers.", "The groups are judged by their atoms' distances, and leave out bonds to metals.", "A label such as C1 counts that element's sites, in the structure's order.", "The formation energy is relative to graphite, H₂ molecules and O₂ molecules.", "Our list of phases has no other structure of this formula, so none was compared.", "In a crystal of molecules, the gap in r²SCAN+rVV10 was typically 35 to 45% narrower than by G₀W₀ in our tests."], "values": {"formation_energy_eV_per_atom": -0.317, "energy_above_hull_meV_per_atom": 205, "cohesive_energy_eV_per_atom": 4.92, "band_gap_eV": 3.45, "gap_is_direct": false, "least_direct_gap_eV": 3.5, "density_g_per_cm3": 1.48, "volume_Å3_per_atom": 8.67, "magnetic_order": "none", "covalent_groups_of_non_metals_per_formula_unit": {"C11H12O4": 1}, "dimensions_of_bonding": 0, "is_polar": false, "nearest_neighbours_Å": {"C–H": 1.08, "C–O": 1.23, "C–C": 1.35}, "neighbours": {"C1": "2 O at 1.23 and 1.39 Å and 1 C at 1.42 Å", "C2 and C10": "2 H at 1.09 to 1.10 Å (105 to 108° apart) and 2 C at 1.50 to 1.53 Å (C–C–C 103 to 111°)", "C3": "3 C (1 at 1.38, 1 at 1.42 and 1 at 1.50 Å)", "C4 and C7": "2 C at 1.35 to 1.48 Å and 1 O at 1.34 to 1.35 Å", "C5": "3 H at 1.09 Å and 1 C at 1.48 Å", "C6": "1 H at 1.09 Å and 3 C (2 at 1.52 and 1 at 1.53 Å)", "C8": "1 H at 1.08 Å and 2 C at 1.35 and 1.42 Å (C–C–C 119°)", "C9": "2 H at 1.09 Å (109° apart), 1 O at 1.46 Å and 1 C at 1.53 Å (O–C–C 106°)", "C11": "1 H at 1.09 Å, 2 O at 1.38 and 1.47 Å and 1 C at 1.52 Å", "H1, H2, H3, H4, H5, H6, H7, H8, H9, H10, H11 and H12": "1 C at 1.08 to 1.10 Å", "O1, O3 and O4": "2 C at 1.34 to 1.47 Å (109 to 122° apart)", "O2": "1 C at 1.23 Å"}, "lowest_mixture_of_other_formulas": [{"formula": "H2O", "space_group": "R-3", "share_of_atoms": 0.444, "formation_energy_eV_per_atom": -1.067, "structure_is_from": "the Materials Project"}, {"formula": "C", "share_of_atoms": 0.37}, {"formula": "CH4", "space_group": "I-43m", "share_of_atoms": 0.185, "formation_energy_eV_per_atom": -0.258, "structure_is_from": "the Materials Project"}], "energy_above_that_mixture_meV_per_atom": 205}, "structure": {"cell": {"a": 6.976, "b": 8.749, "c": 9.176, "alpha": 110.34, "beta": 102.66, "gamma": 107.22}, "sites": [["C", "2i", 0.0458, 0.4438, 0.1997], ["C", "2i", 0.0623, 0.7967, 0.0875], ["C", "2i", 0.1168, 0.6753, 0.9586], ["C", "2i", 0.2107, 0.4527, 0.7101], ["C", "2i", 0.2307, 0.3271, 0.5632], ["C", "2i", 0.2651, 0.9421, 0.2315], ["C", "2i", 0.3186, 0.674, 0.9886], ["C", "2i", 0.3671, 0.5615, 0.8612], ["C", "2i", 0.3826, 0.8304, 0.6757], ["C", "2i", 0.3892, 0.0966, 0.2], ["C", "2i", 0.4403, 0.8805, 0.2798], ["H", "2i", 0.0303, 0.1436, 0.969], ["H", "2i", 0.0453, 0.2797, 0.8683], ["H", "2i", 0.1239, 0.1901, 0.5291], ["H", "2i", 0.1836, 0.3552, 0.4567], ["H", "2i", 0.2279, 0.9943, 0.3436], ["H", "2i", 0.2589, 0.8036, 0.7296], ["H", "2i", 0.3237, 0.1977, 0.22], ["H", "2i", 0.3446, 0.7106, 0.5639], ["H", "2i", 0.3965, 0.3413, 0.5908], ["H", "2i", 0.3843, 0.0463, 0.0714], ["H", "2i", 0.4107, 0.7977, 0.3446], ["H", "2i", 0.5271, 0.5645, 0.883], ["O", "2i", 0.0098, 0.4482, 0.6799], ["O", "2i", 0.2336, 0.4624, 0.2437], ["O", "2i", 0.3734, 0.9679, 0.6227], ["O", "2i", 0.4819, 0.7777, 0.1341]], "relaxed_in": "r²SCAN+rVV10", "before_relaxation": {"source": "a measured one from the Crystallography Open Database", "space_group": "P-1", "cell": {"a": 7.039, "b": 8.961, "c": 9.361, "alpha": 111.21, "beta": 102.24, "gamma": 107.01}, "sites": [["C", "2i", 0.0461, 0.4385, 0.1966], ["C", "2i", 0.0634, 0.7996, 0.0895], ["C", "2i", 0.1159, 0.6784, 0.9606], ["C", "2i", 0.2067, 0.4557, 0.7136], ["C", "2i", 0.2238, 0.3298, 0.5671], ["C", "2i", 0.2656, 0.9415, 0.2312], ["C", "2i", 0.3129, 0.6749, 0.9879], ["C", "2i", 0.36, 0.5619, 0.8609], ["C", "2i", 0.3848, 0.8392, 0.6801], ["C", "2i", 0.3895, 0.0926, 0.2014], ["C", "2i", 0.4373, 0.879, 0.2756], ["H", "2i", 0.0163, 0.1455, 0.9591], ["H", "2i", 0.0281, 0.268, 0.869], ["H", "2i", 0.1245, 0.2109, 0.5355], ["H", "2i", 0.1888, 0.3589, 0.4763], ["H", "2i", 0.2278, 0.9913, 0.33], ["H", "2i", 0.2812, 0.8186, 0.7351], ["H", "2i", 0.3332, 0.1844, 0.2268], ["H", "2i", 0.3502, 0.7276, 0.5842], ["H", "2i", 0.3693, 0.3364, 0.5925], ["H", "2i", 0.3837, 0.0502, 0.0865], ["H", "2i", 0.401, 0.8104, 0.337], ["H", "2i", 0.4982, 0.5622, 0.8808], ["O", "2i", 0.0065, 0.4532, 0.6842], ["O", "2i", 0.23, 0.4544, 0.2378], ["O", "2i", 0.3767, 0.9726, 0.6283], ["O", "2i", 0.4766, 0.7768, 0.1317]]}}, "measured": ["Measured at 173 K: a = 7.039 Å, b = 8.961 Å, c = 9.361 Å, α = 111.21°, β = 102.24° and γ = 107.01° (Yao et al., The Journal of organic chemistry, 2014; COD 4029912). The relaxed volume is 4.8% smaller. In the measured cell, the relaxed fractional coordinates put every atom but H within 0.08 Å of its measured place, and every H within 0.20 Å. A measured place of H is often rough, above all where it was found with X-rays, which hardly see H and put it too near the atom that it is bonded to."], "notes_on_the_results": {"notes": ["DFT reaches this structure both by itself and after a learned potential has taken the relaxation's first steps. No distortion of lower symmetry was looked for, except any that an order of spins or orbitals brings, so the crystal may be unstable against one.", "The strongest bonds, judged by their lengths, form separate C₁₁H₁₂O₄ groups, and the shortest contact between those is H–H at 2.18 Å. Between atoms other than H it is C–O at 3.14 Å.", "No moments survive from a start with parallel spins.", "The band gap is indirect, from the zone-boundary point k = (0, 0, 0.5) to Γ. The least direct gap lies at a point near k = (0.08, −0.35, 0.37). Here k is in the reciprocal axes of the conventional cell."]}, "run_times": {"relaxation_and_ground_state": ["The learned potential PET-MAD, first guess at the structure, which DFT may not use (54 atoms): 31 s on 4 vCPUs (Intel Xeon).", "r²SCAN+rVV10 single point, 2 runs (54 atoms, 36 k-points, spin-polarised): 14 to 19 s each on 16 vCPUs (Intel Xeon).", "r²SCAN+rVV10 relaxation, 4 runs (54 atoms): from 15 s (18 k-points, 12 steps) to 50 s (36 k-points, 15 steps) on 16 vCPUs, summing to 1.9 min.", "r²SCAN+rVV10 single point with band energies, 3 runs (54 atoms, 36 k-points): from 12 s (bands at 15 k-points) to 36 s (bands at 92 k-points) on 16 vCPUs (Intel Xeon), summing to 67 s.", "Together these used 59 vCPU-minutes."]}}